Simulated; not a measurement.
{"formula": "Ba6La2Co4O15", "space_group": "Cc", "property": "relaxed structure and formation energy", "method": {"name": "r²SCAN+U (U = 2.3 eV on Co)", "program": "dft", "known_error": "On oxides and halides with a U in our tests, it missed measured formation enthalpies by 0.03 eV per atom and volumes by 1% on average. Its competing phases and elements may have used any of our builds. Put on one zero, their energies agreed within 0.13 meV per atom in nine of ten, but about one magnetic run in fifty ended in another state."}, "notes": ["DFT took every step of the relaxation. No distortion of lower symmetry was looked for, except any that an order of spins or orbitals brings, so the crystal may be unstable against one.", "The hull is built from a list of measured and predicted phases of these elements, in the same method. Most of those were relaxed by a learned potential and then loosely by DFT, which in a few left the potential's cell as it was.", "The energies of the metals with a U, and of O₂, F₂ and Cl₂, each have a shift that is fitted to measured formation enthalpies.", "A label such as Ba1 counts that element's sites, in the structure's order.", "The formation energy is relative to bcc Ba, double hcp La, Co's fitted energy and O₂'s fitted energy.", "Our list of phases has no other structure of this formula, so none was compared.", "In our tests on oxides, the gap in r²SCAN with a U missed measured ones by 0.5 eV on average, and was about as often too wide as too narrow.", "r²SCAN+U can choose the wrong magnetic order, or give one to a crystal that really has none."], "caution": "Some of these results are doubtful; see the notes after them.", "structure": {"cell": {"a": 11.901, "b": 20.542, "c": 7.059, "beta": 90.99}, "sites": [["Ba", "4a", 0, 0.0014, 0], ["Ba", "4a", 0.005, 0.3329, 0.017], ["Ba", "4a", -0.0055, 0.1777, 0.3365], ["Ba", "4a", 0.2145, 0.2598, 0.6744], ["Ba", "4a", 0.2414, 0.4058, 0.3364], ["Ba", "4a", 0.2711, 0.0851, 0.8284], ["La", "4a", 0.0043, 0.4776, 0.6669], ["La", "4a", 0.2862, 0.2367, 0.1761], ["Co", "4a", 0.0025, 0.3344, 0.4808], ["Co", "4a", 0.0038, 0.1743, 0.8383], ["Co", "4a", 0.2376, 0.4116, 0.8421], ["Co", "4a", 0.2649, 0.084, 0.3301], ["O", "4a", 0.1213, 0.3784, 0.6651], ["O", "4a", 0.1233, 0.2929, 0.3259], ["O", "4a", 0.1274, 0.1867, 0.9884], ["O", "4a", 0.1495, 0.4679, 0.9726], ["O", "4a", 0.1588, 0.0293, 0.2382], ["O", "4a", 0.2255, 0.1565, 0.455], ["O", "4a", 0.2625, 0.3347, 0.991], ["O", "4a", 0.3671, 0.4358, 0.7335], ["O", "4a", 0.3759, 0.033, 0.4635], ["O", "4a", 0.3749, 0.1206, 0.16], ["O", "4a", 0.3732, 0.2956, 0.4607], ["O", "4a", 0.3843, 0.2037, 0.8489], ["O", "4a", 0.4936, 0.2506, 0.1663], ["O", "4a", 0.5061, 0.0825, 0.8326], ["O", "4a", 0.4784, 0.4037, 0.2292]], "relaxed_in": "r²SCAN+U (U = 2.3 eV on Co)", "before_relaxation": {"source": "a calculated one from the Materials Project", "space_group": "Cc", "cell": {"a": 12.029, "b": 20.622, "c": 7.135, "beta": 91.25}, "sites": [["Ba", "4a", 0, 0.0005, 0], ["Ba", "4a", 0.001, 0.3344, 0.0224], ["Ba", "4a", 0.0029, 0.1786, 0.3326], ["Ba", "4a", 0.2166, 0.2626, 0.6698], ["Ba", "4a", 0.2357, 0.4115, 0.3361], ["Ba", "4a", 0.2677, 0.0866, 0.8342], ["La", "4a", 0.0001, 0.4773, 0.6662], ["La", "4a", 0.2872, 0.2381, 0.1758], ["Co", "4a", 0.0044, 0.3337, 0.4847], ["Co", "4a", 0.0081, 0.1765, 0.8348], ["Co", "4a", 0.2362, 0.4105, 0.8414], ["Co", "4a", 0.2647, 0.0869, 0.3343], ["O", "4a", 0.1188, 0.3801, 0.657], ["O", "4a", 0.1275, 0.2914, 0.3183], ["O", "4a", 0.1292, 0.1955, 0.983], ["O", "4a", 0.1336, 0.4665, 0.9687], ["O", "4a", 0.1455, 0.043, 0.2397], ["O", "4a", 0.2339, 0.1614, 0.4582], ["O", "4a", 0.269, 0.3397, 0.9839], ["O", "4a", 0.3502, 0.4525, 0.7354], ["O", "4a", 0.3664, 0.0305, 0.4668], ["O", "4a", 0.3708, 0.1212, 0.1632], ["O", "4a", 0.374, 0.3015, 0.4542], ["O", "4a", 0.3868, 0.2038, 0.8446], ["O", "4a", 0.4921, 0.2496, 0.1577], ["O", "4a", 0.4998, 0.0854, 0.8352], ["O", "4a", 0.4998, 0.4031, 0.2324]]}}, "values": {"formation_energy_eV_per_atom": -2.518, "energy_above_hull_meV_per_atom": 0, "band_gap_eV": 1.73, "gap_is_direct": true, "least_direct_gap_eV": 1.73, "density_g_per_cm3": 6.07, "volume_Å3_per_atom": 15.98, "magnetic_order": "ferrimagnetic", "kind_of_order_is_decided_in_this_method": false, "net_moment_μB_per_formula_unit": 8.0, "dimensions_of_bonding": 3, "is_polar": true, "nearest_neighbours_Å": {"Co–O": 1.8, "La–O": 2.37, "Ba–O": 2.55}, "neighbours": {"Ba1": "6 O at 2.57 to 2.78 Å [BaO₆ octahedron, angles 76 to 111°]", "Ba2": "12 O at 2.70 to 3.35 Å and 1 Co at 3.27 Å [BaO₁₂ cuboctahedron]", "Ba3 and Ba5": "10 O (9 at 2.71 to 3.25 and 1 at 3.66 to 3.69 Å) and 4 Co at 3.37 to 3.57 Å", "Ba4": "8 O at 2.55 to 2.88 Å", "Ba6": "10 O at 2.73 to 3.55 Å and 4 Co at 3.37 to 3.54 Å", "La1 and La2": "8 O at 2.37 to 2.75 Å", "Co1": "6 O at 1.85 to 2.20 Å [CoO₆ octahedron, uneven bonds, angles 85 to 97°]", "Co2, Co3 and Co4": "4 O at 1.80 to 1.97 Å [CoO₄ tetrahedron, angles 89 to 123°]", "O1 and O13": "2 Co at 1.97 to 2.19 Å (174 to 175° apart), 1 La at 2.47 to 2.49 Å and 3 Ba at 2.64 to 3.01 Å", "O2, O7 and O12": "1 Co at 1.85 to 2.01 Å, 1 La at 2.41 to 2.69 Å and 4 Ba at 2.62 to 3.07 Å", "O3": "1 Co at 1.82 Å, 1 La at 2.51 Å and 4 Ba (3 at 2.88 to 2.95 and 1 at 3.35 Å)", "O4 and O9": "1 Co at 1.82 to 1.92 Å, 2 La at 2.37 to 2.75 Å and 3 Ba at 2.88 to 3.28 Å", "O5": "1 Co at 1.80 Å and 5 Ba (3 at 2.57 to 2.77 and 2 at 3.41 to 3.69 Å)", "O6": "1 Co at 1.80 Å, 4 Ba at 2.63 to 3.35 Å and 1 La at 2.68 Å", "O8": "1 Co at 1.80 Å and 5 Ba (3 at 2.64 to 2.87, 1 at 3.21 and 1 at 3.66 Å)", "O10": "2 Co at 1.94 and 2.20 Å (177° apart), 2 La at 2.54 and 2.61 Å and 2 Ba at 2.73 and 3.09 Å", "O11": "1 Co at 1.89 Å, 4 Ba (1 at 2.55 and 3 at 2.88 to 3.09 Å) and 1 La at 2.55 Å", "O14": "1 Co at 2.00 Å, 2 La at 2.45 and 2.66 Å and 3 Ba (1 at 2.80, 1 at 2.81 and 1 at 2.83 Å)", "O15": "1 Co at 1.80 Å and 5 Ba at 2.59 to 3.55 Å"}, "shortest_distances_of_other_pairs_Å": {"La–Co": 3.22, "Ba–Co": 3.23, "Ba–Ba": 3.53, "La–La": 3.65, "Ba–La": 3.66}, "lowest_mixture_of_other_formulas": [{"formula": "BaLaCoO4", "space_group": "P2_12_12_1", "share_of_atoms": 0.518, "formation_energy_eV_per_atom": -2.69, "structure_is_by_analogy": true}, {"formula": "Ba3CoO5", "space_group": "I4/mcm", "share_of_atoms": 0.222, "formation_energy_eV_per_atom": -2.399, "structure_is_from": "the Materials Project"}, {"formula": "Ba6Co5O13", "space_group": "C2", "share_of_atoms": 0.148, "formation_energy_eV_per_atom": -2.142, "structure_is_from": "our own calculations"}, {"formula": "Ba2CoO3", "space_group": "C2/c", "share_of_atoms": 0.111, "formation_energy_eV_per_atom": -2.372, "structure_is_by_analogy": true}], "energy_above_that_mixture_meV_per_atom": -9}, "notes_on_the_results": {"notes": ["Through its 6 to 12 O, each Ba shares faces with 3 to 6 Ba, 0 to 4 La and 0 to 5 Co, edges with 0 to 5 Ba and 0 to 4 Co, and corners with 3 to 10 Ba, 0 to 2 La and 0 to 6 Co. Through its 8 O, La1 shares faces with 6 Ba, 2 La and 1 Co, edges with 2 Co, and corners with 4 Ba, 1 La and 3 Co. Through its 8 O, La2 shares faces with 8 Ba and 1 Co, edges with 2 Co, and corners with 4 Ba, 1 La and 3 Co. Through its 4 to 6 O, each Co shares faces with 1 to 6 Ba and 0 to 2 La, edges with 0 to 5 Ba and 0 to 2 La, and corners with 1 to 3 Ba, 1 to 2 La and 1 to 3 Co (Co–O–Co 174 to 177°).", "Started from a learned potential's guess instead, DFT ends with 24 of the 54 atoms over 0.15 Å from the places that are given, by up to 0.72 Å for O. That is 123 meV lower for all 54 atoms together.", "The magnetic order is undecided, since the lowest states are too close to rank with confidence.", "Occupations of the d shells' natural orbitals, out of 1 for each spin, with U = 2.3 eV on Co: Co1, majority 1.00 × 3, 0.99 × 2 and minority 1.00, 0.42, 0.27, 0.16, 0.15; Co2, majority 1.00 × 2, 0.99 × 3 and minority 0.99, 0.35, 0.31, 0.23, 0.20; Co3, majority 1.00 × 2, 0.99 × 3 and minority 0.99, 0.36, 0.30, 0.23, 0.18; Co4, majority 1.00 × 2, 0.99 × 3 and minority 0.99, 0.35, 0.32, 0.21, 0.19.", "The electrons with a U may settle in several states, and this is the lowest that a search found in this cell.", "The band gap is direct, at Γ. Both edges of the gap belong to the minority spin. The conduction bands are as low at the zone-boundary point k = (0.5, 0.5, 0), to within 0.01 eV. Here k is in the reciprocal axes of the conventional cell."]}, "run_times": {"relaxation_and_ground_state": ["The learned potential PET-OMat, first guess at the structure, which DFT may not use (54 atoms): 15 s on 4 vCPUs (Intel Xeon).", "r²SCAN+U single point, 91 runs: from 33 s (54 atoms, 9 k-points, light settings) to 6.8 min (54 atoms, 9 k-points, spin-polarised, light settings) on 4 vCPUs, summing to 3.2 h.", "r²SCAN+U single point, 80 runs (spin-polarised): from 14 s (54 atoms, 9 k-points, light settings) to 5.8 min (108 atoms, 18 k-points, light settings) on 16 vCPUs, summing to 75 min.", "r²SCAN+U single point, 6 runs (spin-polarised): from 5 s (54 atoms, 12 k-points) to 16 s (108 atoms, 24 k-points) on one H100 GPU, summing to 47 s.", "r²SCAN+U search for the lowest filling of the orbitals (54 atoms, 6 k-points, spin-polarised, light settings): 91 s on one H100 GPU.", "r²SCAN+U search for the lowest filling of the orbitals, 2 runs (54 atoms, spin-polarised, light settings): 7.7 min (6 k-points) and 9.1 min (5 k-points) on 16 vCPUs (AMD EPYC).", "r²SCAN+U search for the lowest filling of the orbitals (54 atoms, 5 k-points, spin-polarised, light settings): 3.6 min on 4 vCPUs (AMD EPYC).", "r²SCAN+U relaxation, 2 runs (54 atoms, 12 k-points, spin-polarised): 8 s (5 steps) and 10 s (9 steps) on one H100 GPU.", "r²SCAN+U relaxation, 3 runs (spin-polarised): from 75 s (54 atoms, 9 k-points, 10 steps) to 7.6 min (108 atoms, 6 k-points, 17 steps) on 16 vCPUs (AMD EPYC), summing to 11 min.", "r²SCAN+U relaxation, 2 runs (54 atoms, 12 k-points, spin-polarised): 7.0 min (7 steps) and 11 min (20 steps) on 4 vCPUs (Intel Xeon).", "r²SCAN+U single point with band energies, 2 runs (54 atoms, 48 k-points, spin-polarised): 2.6 min (bands at 30 k-points) and 3.9 min (bands at 43 k-points) on 16 vCPUs (AMD EPYC).", "Together these used 43 vCPU-hours and 2.6 min of an H100."]}}